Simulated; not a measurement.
{"property": "migration barrier, by several methods", "host": "Y2O3", "host_structure": "bixbyite", "defect": "interstitial S", "charge": 2, "unpaired_electrons": 0, "definition": "The highest point of the lowest path that was found on which the guest can travel without end in at least one direction, counted from the defect's lowest form (a form is a relaxed local minimum), at a fixed charge and spin. As for diffusion in equilibrium, the path needn't pass through that form, though a guest that starts there has to get out of it first. The guest may take a host atom's site while that atom stays beside it (within 3.3 Å for the lowest form, unless the path has a lower one, and about 4.7 Å on the way, or 0.3 Å more in the larger cell). It leaves out the energy to form the defect, and any trapping at others. That path is r²SCAN's, for travel in all three dimensions. A rough first look in r²SCAN tried the charges +2, 0 and −2. This one was taken as the lowest of those over part of the gap. It needn't be the stable one at a given Fermi level.", "in_every_method": "The structures are r²SCAN's, in fixed supercells on the host's r²SCAN lattice, and the other methods' values are at those. A method shares the doubts of those that it builds on. There is no zero-point, thermal or spin–orbit term, and the two functionals have no added dispersion term. The values are for supercells with no spin polarisation, and a state with opposite moments on two parts of the defect can be lower. A charged cell has a uniform background, and no correction, which would nearly cancel in a barrier.", "check_against_measurements": "The only measured barriers of interstitials in oxides were of H, Li and He in TiO₂, SnO₂ and In₂O₃. The methods agreed far better with each other than with those. The search can miss a lower form or path, which no later method would mend, and a measured barrier can include trapping or be along a harder direction.", "methods": [{"method": "r²SCAN", "program": "dft", "how": "Plane-wave PAW DFT, on the host's r²SCAN lattice, with the supercell fixed and all atoms free. Forms were relaxed from many starts and joined by climbing-image elastic bands, in r²SCAN at 420 eV, in 80 sites with one mean-value k-point. The search then went on from its low forms and hops in 320 sites with the Γ point. In all it took 147 relaxations and 115 bands in r²SCAN. r²SCAN's barrier is from single points on the deciding structures, at 520 eV with one mean-value k-point. Those runs were made earlier, and aren't among the times below.", "known_error": "It missed 5 measured barriers in oxides by 0.42 eV on average (at worst 1.16 too low).", "barrier_eV": 1.25}, {"method": "HSE06", "program": "dft", "how": "r²SCAN's value, plus the change from r²SCAN to HSE06 in self-consistent single points, in 80 sites at 520 eV with one mean-value k-point.", "known_error": "It missed 5 measured barriers in oxides by 0.44 eV on average (at worst 1.17 too low).", "barrier_eV": 1.28}, {"method": "RPA+ on r²SCAN's orbitals", "program": "dft", "how": "r²SCAN's value, plus the change from r²SCAN to exact exchange with random-phase correlation and a local short-range correction, evaluated once on r²SCAN's orbitals. That is for the whole cell of 80 sites at 500 eV, without the cores' correlation, at the one k-point (½, ½, 0).", "known_error": "It missed 5 measured barriers in oxides by 0.47 eV on average (at worst 1.16 too low). Another k-point moved its change by up to 0.24 eV in a test with a small gap, and by 0.03 or less in four others.", "barrier_eV": 1.28, "each_run_with_its_scf": ["16.1 minutes on 32 vCPUs, with 19 GiB", "17.3 minutes on 32 vCPUs, with 19 GiB"]}, {"method": "RPA+ on HSE06's orbitals", "program": "dft", "how": "HSE06's value, plus the change from HSE06 to exact exchange with random-phase correlation and a local short-range correction, evaluated once on HSE06's orbitals. That is for the whole cell of 80 sites at 500 eV, without the cores' correlation, at the one k-point (½, ½, 0).", "known_error": "It missed 5 measured barriers in oxides by 0.47 eV on average (at worst 1.16 too low). Other k-points moved its change by up to 0.05 eV in five hops in Si and Ge.", "barrier_eV": 1.29, "each_run_with_its_scf": ["21.3 minutes on 32 vCPUs, with 22 GiB", "19.8 minutes on 32 vCPUs, with 22 GiB"]}, {"method": "CCSD(T) embedded in RPA+", "program": "dft", "how": "The value in RPA+ on HSE06's orbitals, plus the change when coupled cluster with singles, doubles and perturbative triples replaces it for 60 electrons on and around 1 S, 3 O and 4 Y, in the same cell and at the same k-point. It keeps about 8 to 11 virtual natural orbitals for each occupied one, with an MP2 correction for more. The rest of the crystal stays in RPA+.", "known_error": "It missed 5 measured barriers in oxides by 0.46 eV on average (at worst 1.13 too low). A larger region or more virtual orbitals moved it by up to 0.03 eV in five simple closed-shell hops.", "barrier_eV": 1.32, "each_run_with_its_scf_and_rpa": ["58.9 minutes on 32 vCPUs, with 39 GiB", "50.4 minutes on 32 vCPUs, with 38 GiB"]}], "warnings_in_those_runs": {"correlation_precision": "With these settings, the correlated method runs partly below double precision."}, "structures": {"about": "r²SCAN's places in the smaller cell, in Å, of the atoms near the change, at the minimum and then at the saddle, where like atoms are paired by nearness. The saddle needn't lie beside the minimum, so the arrows needn't show a single hop, and an atom's periodic image may be nearer to the guest than the place that is shown. A star marks CCSD(T)'s region.", "unit_cell_ang": [[10.609, 0.0, 0.0], [0.0, 10.609, 0.0], [0.0, 0.0, 10.609]], "supercell_ang": [[0.0, 10.609, 0.0], [10.609, 0.0, 0.0], [0.0, 0.0, -10.609]], "atoms": ["S* 0.00 0.00 0.00 → -0.95 0.56 0.19", "O* 1.37 -0.14 -0.83 → 1.34 0.65 -0.81", "O* -0.93 -1.21 -0.61 → -1.14 -0.99 -0.30", "O* -1.40 1.23 1.87 → -1.66 0.90 1.63", "Y* -0.01 -0.37 -2.66 → 0.10 -0.29 -2.41", "Y* 2.70 1.96 -1.94 → 2.71 1.97 -1.97", "Y* 2.86 -0.40 0.89 → 2.69 -0.34 0.72", "Y* 0.18 2.58 0.95 → 0.61 2.49 0.68", "Y -2.84 -0.32 0.89 → -3.25 -0.65 1.06", "O 4.01 1.15 -0.30 → 4.03 1.16 -0.32", "O 1.28 1.17 -3.53 → 1.27 1.15 -3.60", "O 1.58 1.10 2.11 → 1.54 1.08 2.21", "O 1.64 -1.77 -3.19 → 1.63 -1.73 -3.11", "O 3.79 -1.74 -0.72 → 3.68 -1.73 -0.75", "O -3.70 1.02 -0.71 → -3.77 0.89 -0.61", "O 1.38 -1.91 1.84 → 1.28 -1.83 1.79", "O -1.32 3.56 -0.29 → -1.18 3.52 -0.20", "O 1.52 3.42 -0.68 → 1.69 3.64 -0.79", "Y 0.01 -0.33 3.01 → 0.00 -0.38 3.05", "O -1.58 -1.73 2.18 → -1.67 -1.77 2.27", "Y -0.25 -3.10 0.84 → -0.32 -3.06 0.86", "Y -2.65 2.64 -1.90 → -2.59 2.54 -1.80"]}, "run_times": ["r²SCAN single point, in the DFT code, 2 runs (81 atoms): 11 s each on 16 vCPUs (AMD EPYC).", "HSE06 single point, in the DFT code, 2 runs (81 atoms): 47 to 57 s each on 16 vCPUs (AMD EPYC).", "RPA+ single point on r²SCAN's orbitals, in the DFT code, 2 runs (81 atoms): 965 to 1,042 s each on 32 vCPUs (AMD EPYC).", "RPA+ single point on HSE06's orbitals, in the DFT code, 2 runs (81 atoms): 1,188 to 1,280 s each on 32 vCPUs (AMD EPYC).", "CCSD(T) within RPA+ single point on HSE06's orbitals, in the DFT code, 2 runs (81 atoms): 3,025 to 3,537 s each on 32 vCPUs (AMD EPYC)."]}